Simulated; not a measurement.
{"series": "A metal's adatom takes a ligand from the terrace and desorbs (the metal and its face: Re on Re(0001); the element that it takes: Br; the atoms of that element that it already has: 2; its other ligands, which are O atoms: 0)", "what_changes": "the atoms of that element on the cell's terrace", "about": "These values are gathered from the members' own records, and the series may have further members that aren't given here. A pair of members is compared in the methods that have both. The methods disagree on it if two put it in opposite orders, each by more than any stated margin, and it's otherwise too close to tell if one is within that margin. Signs are counted likewise. A percentage is null where the mean size is within the margin. Agreement between methods doesn't show that they're right.", "quantities": [{"quantity": "the reaction energy of the ligand's uptake, to the lowest adsorbed product found, in eV", "methods_and_checks": ["Plane-wave PAW DFT on slabs in the DFT code, with no zero-point terms. A learned potential proposed the structures, r²SCAN+rVV10 converged them, and any other method is a single point on those. This sort of step hasn't been checked against measurements. In a related check of 14 measured bonds of H, O, Cl and I atoms to metals, r²SCAN+rVV10 overbound by a mean 12% (28% in the four with a halogen), where RPBE erred by 5%. RPBE has no dispersion term, so can put a state that dispersion binds, as it does a large adsorbed molecule, far too high. The methods' agreement is therefore also counted without it."], "members": [{"member": "1", "note": "Its own record lists a doubt. It counts from a form of the surface 0.12 eV below the prepared one.", "r²SCAN+rVV10": 1.01, "rev-vdW-DF2": 0.97, "RPBE": 0.91}, {"member": "4", "note": "Its own record lists a doubt.", "r²SCAN+rVV10": 0.7, "rev-vdW-DF2": 0.63, "RPBE": 0.42}], "agreement": {"margin": 0.03, "all methods but RPBE": {"on_each_member's_sign": {"agree": 2, "disagree": 0}, "on_each_pair's_order": {"agree": 1, "disagree": 0}}, "all methods": {"on_each_member's_sign": {"agree": 2, "disagree": 0}, "on_each_pair's_order": {"agree": 1, "disagree": 0}}, "rev-vdW-DF2 against r²SCAN+rVV10": {"on_each_member's_sign": {"agree": 2, "disagree": 0}, "on_each_pair's_order": {"agree": 1, "disagree": 0}, "mean_difference": -0.055, "mean_absolute_difference_as_percent_of_the_mean_size": 6.4, "mean_absolute_difference_in_changes_between_members_as_percent_of_their_mean_size": 9.7}, "RPBE against r²SCAN+rVV10": {"on_each_member's_sign": {"agree": 2, "disagree": 0}, "on_each_pair's_order": {"agree": 1, "disagree": 0}, "mean_difference": -0.19, "mean_absolute_difference_as_percent_of_the_mean_size": 22.2, "mean_absolute_difference_in_changes_between_members_as_percent_of_their_mean_size": 58.1}}}, {"quantity": "the desorption energy of the lowest adsorbed product found, in eV", "methods_and_checks": ["Plane-wave PAW DFT on slabs in the DFT code, with no zero-point terms. A learned potential proposed the structures, r²SCAN+rVV10 converged them, and any other method is a single point on those. This sort of step hasn't been checked against measurements. In a related check of 14 measured bonds of H, O, Cl and I atoms to metals, r²SCAN+rVV10 overbound by a mean 12% (28% in the four with a halogen), where RPBE erred by 5%. RPBE has no dispersion term, so can put a state that dispersion binds, as it does a large adsorbed molecule, far too high. The methods' agreement is therefore also counted without it."], "members": [{"member": "1", "note": "Its own record lists a doubt.", "r²SCAN+rVV10": 5.96, "rev-vdW-DF2": 5.84, "RPBE": 3.9}, {"member": "4", "note": "Its own record lists a doubt.", "r²SCAN+rVV10": 5.87, "rev-vdW-DF2": 5.91, "RPBE": 3.84}], "agreement": {"margin": 0.03, "all methods but RPBE": {"on_each_member's_sign": {"agree": 2, "disagree": 0}, "on_each_pair's_order": {"agree": 0, "disagree": 1}}, "all methods": {"on_each_member's_sign": {"agree": 2, "disagree": 0}, "on_each_pair's_order": {"agree": 0, "disagree": 1}}, "rev-vdW-DF2 against r²SCAN+rVV10": {"on_each_member's_sign": {"agree": 2, "disagree": 0}, "on_each_pair's_order": {"agree": 0, "disagree": 1}, "mean_difference": -0.04, "mean_absolute_difference_as_percent_of_the_mean_size": 1.4, "mean_absolute_difference_in_changes_between_members_as_percent_of_their_mean_size": 177.8}, "RPBE against r²SCAN+rVV10": {"on_each_member's_sign": {"agree": 2, "disagree": 0}, "on_each_pair's_order": {"agree": 1, "disagree": 0}, "mean_difference": -2.04, "mean_absolute_difference_as_percent_of_the_mean_size": 34.6, "mean_absolute_difference_in_changes_between_members_as_percent_of_their_mean_size": 33.3}}}, {"quantity": "the reaction energy, to the product in the gas, in eV", "methods_and_checks": ["Plane-wave PAW DFT on slabs in the DFT code, with no zero-point terms. A learned potential proposed the structures, r²SCAN+rVV10 converged them, and any other method is a single point on those. This sort of step hasn't been checked against measurements. In a related check of 14 measured bonds of H, O, Cl and I atoms to metals, r²SCAN+rVV10 overbound by a mean 12% (28% in the four with a halogen), where RPBE erred by 5%. RPBE has no dispersion term, so can put a state that dispersion binds, as it does a large adsorbed molecule, far too high. The methods' agreement is therefore also counted without it."], "members": [{"member": "1", "note": "Its own record lists a doubt. It counts from a form of the surface 0.12 eV below the prepared one.", "r²SCAN+rVV10": 6.97, "rev-vdW-DF2": 6.81, "RPBE": 4.81}, {"member": "4", "note": "Its own record lists a doubt.", "r²SCAN+rVV10": 6.57, "rev-vdW-DF2": 6.54, "RPBE": 4.26}], "agreement": {"margin": 0.03, "all methods but RPBE": {"on_each_member's_sign": {"agree": 2, "disagree": 0}, "on_each_pair's_order": {"agree": 1, "disagree": 0}}, "all methods": {"on_each_member's_sign": {"agree": 2, "disagree": 0}, "on_each_pair's_order": {"agree": 1, "disagree": 0}}, "rev-vdW-DF2 against r²SCAN+rVV10": {"on_each_member's_sign": {"agree": 2, "disagree": 0}, "on_each_pair's_order": {"agree": 1, "disagree": 0}, "mean_difference": -0.095, "mean_absolute_difference_as_percent_of_the_mean_size": 1.4, "mean_absolute_difference_in_changes_between_members_as_percent_of_their_mean_size": 32.5}, "RPBE against r²SCAN+rVV10": {"on_each_member's_sign": {"agree": 2, "disagree": 0}, "on_each_pair's_order": {"agree": 1, "disagree": 0}, "mean_difference": -2.24, "mean_absolute_difference_as_percent_of_the_mean_size": 33.0, "mean_absolute_difference_in_changes_between_members_as_percent_of_their_mean_size": 37.5}}}]}